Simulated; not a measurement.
{"material": "HfB₂ on 4H-SiC(000-1)", "family": "contacts to silicon carbide", "design": {"semiconductor": "4H-SiC", "face": "(000-1)", "contact": "HfB2"}, "name": "HfB₂ on 4H-SiC(000-1)", "semiconductor": "4H-SiC", "semiconductor_face": "(000-1)", "contact": "HfB2", "contact_structure": "AlB₂ type", "contact_space_group": "P6/mmm", "spin": "none, so any magnetic order is left out", "terminating_element": null, "segregated_element": null, "method": "Periodic cells of alternating semiconductor and contact, each with two interfaces and its own orientation of the contact, which takes the strain. The learned potential PET-MAD chose each cell's endings and arrangement. Our DFT code then relaxed all but the semiconductor's middle in r²SCAN (PAW, 480 eV). A barrier joins r²SCAN's Fermi level to the bulk's HSE06 band edges through the electrostatic potential in that middle, with spin–orbit coupling in the valence edge. It is the named face's, and the interface energy is the mean of that face's and the opposite one's. The interface energy is against the bulk semiconductor and the strained contact, whose strain energy is the learned potential's, at the chemical potentials given, which are in the middle of any range that is left free, and against the pure element for any added atoms. That with no reservoir has each cell at the potentials that favour it least, of those that the two crystals allow. A relaxation has settled once its forces are under 0.12 eV/Å and the next step promises under 0.03 eV, or once they are under 0.35 eV/Å and two steps have gained under 0.03 eV.", "check_against_measurements": {"summary": "This method failed its comparison with measurements on such contacts. Against 8 published barriers of cleanly laid or reacted contacts on bare 6H-SiC, it was 0.39 eV off (root mean square), and 0.18 eV too high on average. Seven more, on oxygen-covered 3C-SiC, were 0.71 eV too low. Over all 15, the difference between two contacts was 0.51 eV off, which is worse than the 0.41 eV of predicting none, and had the right sign in only 12 of 23 pairs that differ by 0.2 eV or more. Most compounds, and interface energies, are unchecked. The calculated gaps are 0.11 to 0.14 eV under the measured ones in Hara's thesis (Kyoto University). So these values are this method's, and aren't known to be a real contact's.", "properties": {}}, "notes": ["with one cell, the barrier is that of the arrangement found, and another search could give a different one", "on this polar face the barrier is rough, as the potential's slope in the semiconductor's middle is followed in a straight line to the face", "every interface is clean and at 0 K; the search lets the outer 3 to 4 Å of each crystal mix, which for a reactive metal can take up most or all of the contact, as that may be only 11 Å thick", "the search is short and can miss the lowest arrangement, and the barriers have no image lowering or band bending", "the k-mesh is shifted to leave out the zone's centre, so states at a band's very edge aren't sampled; a negative barrier means that the Fermi level lies in the band, and its size is rough", "VASP supplied the band edges' small steps from the k-mesh to the true extrema, and the spin–orbit shift", "the search could add or remove outer atoms, so the element that meets the contact needn't be the one that usually ends this face"], "electron_barrier_eV": 0.24, "hole_barrier_eV": 2.89, "hse06_band_gap_eV": 3.14, "interface_energy_J_per_m2": 1.56, "interface_energy_with_no_reservoir_J_per_m2": 3.13, "values_are": "means over the cells", "cells_without_a_result": 0, "barrier_standard_error_eV": 0.27, "barrier_standard_error_is": "from the 0.27 eV by which such a contact's cells usually scatter", "chemical_potentials_against_the_elements_eV": {"Si": -0.36, "C": -0.36, "Hf": -1.6, "B": -0.8}, "cells": [{"contact_face": "(0001)", "contact_strains_percent": [-1.9, -1.9], "area_angstrom2": 24.6, "formula": "C27B24Hf15Si27", "electron_barrier_eV": 0.24, "hole_barrier_eV": 2.89, "interface_energy_J_per_m2": 1.56, "rough_electron_barrier_at_the_opposite_face_eV": 0.94, "k_mesh": [6, 6, 1], "largest_force_eV_per_angstrom": 0.066, "relaxation_settled": true, "thickest_mixed_layer_angstrom": 0.0, "contact_atoms": 39, "contact_atoms_over_3.6_angstrom_from_the_semiconductors": 30, "structure_from_the_learned_potential": {"lattice_angstrom": [[4.614, 2.664, 0.0], [-4.614, 2.664, 0.0], [-0.001, -1.777, 38.571]], "species": ["B", "B", "B", "B", "B", "B", "Hf", "Hf", "Hf", "Si", "Si", "Si", "C", "C", "C", "Si", "Si", "Si", "C", "C", "C", "Si", "Si", "Si", "C", "C", "C", "Si", "Si", "Si", "C", "C", "C", "Si", "Si", "Si", "C", "C", "C", "Si", "Si", "Si", "C", "C", "C", "Si", "Si", "Si", "C", "C", "C", "Si", "Si", "Si", "C", "C", "C", "Si", "Si", "Si", "C", "C", "C", "Hf", "Hf", "Hf", "B", "B", "B", "B", "B", "B", "Hf", "Hf", "Hf", "B", "B", "B", "B", "B", "B", "Hf", "Hf", "Hf", "B", "B", "B", "B", "B", "B", "Hf", "Hf", "Hf"], "cartesian_positions_angstrom": [[1.54, 2.665, -14.236], [-1.536, 2.665, -14.236], [-4.612, 2.665, -14.236], [-3.073, 1.778, -14.23], [0.003, 1.778, -14.23], [-1.535, 4.441, -14.23], [0.002, 3.555, -12.488], [-3.074, 3.555, -12.488], [-1.536, 0.891, -12.488], [-1.536, 2.667, -10.364], [0.002, 5.331, -10.364], [1.539, 2.667, -10.364], [0.001, 3.554, -9.77], [-3.075, 3.554, -9.77], [3.077, 3.554, -9.77], [0.001, 3.554, -7.864], [3.076, 3.554, -7.864], [-3.075, 3.554, -7.864], [1.538, 4.441, -7.262], [-1.538, 4.442, -7.263], [0.0, 1.778, -7.263], [0.0, 1.777, -5.35], [1.538, 4.441, -5.349], [-1.538, 4.441, -5.35], [1.538, 0.889, -4.73], [-1.538, 0.889, -4.73], [0.0, 3.552, -4.73], [1.538, 0.888, -2.832], [-1.538, 0.888, -2.832], [0.0, 3.552, -2.832], [-1.538, 2.664, -2.209], [0.0, 0.0, -2.209], [1.538, 2.664, -2.209], [-1.538, 2.664, -0.315], [0.0, 0.0, -0.315], [1.538, 2.664, -0.315], [1.538, 0.888, 0.315], [-1.538, 0.888, 0.315], [0.0, 3.552, 0.315], [1.538, 0.888, 2.203], [-1.538, 0.888, 2.203], [0.0, 3.552, 2.203], [0.0, 1.776, 2.826], [1.538, 4.44, 2.826], [-1.538, 4.44, 2.826], [0.0, 1.775, 4.715], [1.538, 4.439, 4.715], [-1.538, 4.439, 4.715], [1.538, 0.887, 5.357], [-1.538, 0.887, 5.358], [0.0, 3.551, 5.357], [-1.538, 0.886, 7.226], [-3.076, 3.55, 7.226], [-0.0, 3.55, 7.226], [1.538, 2.661, 7.866], [-0.0, -0.002, 7.866], [-1.538, 2.661, 7.866], [1.539, 2.662, 9.741], [-1.537, 2.662, 9.741], [0.001, -0.002, 9.741], [-1.537, 0.886, 10.414], [0.001, 3.549, 10.414], [-3.075, 3.549, 10.414], [-0.002, 1.774, 12.153], [-3.078, 1.774, 12.153], [3.074, 1.774, 12.153], [1.536, 0.884, 13.847], [-0.002, 3.548, 13.847], [-1.54, 0.884, 13.847], [1.537, 2.661, 13.849], [-0.001, -0.003, 13.849], [-1.539, 2.661, 13.849], [-3.077, 1.774, 15.587], [3.075, 1.774, 15.587], [-0.001, 1.774, 15.587], [1.538, 2.662, 17.347], [-1.538, 2.662, 17.347], [0.0, -0.002, 17.347], [0.0, 3.549, 17.346], [1.538, 0.885, 17.346], [-1.538, 0.885, 17.346], [-3.075, 1.775, 19.097], [3.076, 1.775, 19.097], [0.0, 1.775, 19.097], [1.539, 2.663, 20.849], [-1.536, 2.663, 20.849], [0.001, -0.001, 20.849], [0.001, 3.55, 20.85], [1.539, 0.886, 20.85], [-1.537, 0.886, 20.85], [-3.075, 1.777, 22.6], [3.077, 1.777, 22.6], [0.001, 1.777, 22.6]]}, "structure_relaxed_in_r2scan": {"lattice_angstrom": [[4.614, 2.664, 0.0], [-4.614, 2.664, 0.0], [0.001, -1.778, 38.708]], "species": ["B", "B", "B", "B", "B", "B", "Hf", "Hf", "Hf", "Si", "Si", "Si", "C", "C", "C", "Si", "Si", "Si", "C", "C", "C", "Si", "Si", "Si", "C", "C", "C", "Si", "Si", "Si", "C", "C", "C", "Si", "Si", "Si", "C", "C", "C", "Si", "Si", "Si", "C", "C", "C", "Si", "Si", "Si", "C", "C", "C", "Si", "Si", "Si", "C", "C", "C", "Si", "Si", "Si", "C", "C", "C", "Hf", "Hf", "Hf", "B", "B", "B", "B", "B", "B", "Hf", "Hf", "Hf", "B", "B", "B", "B", "B", "B", "Hf", "Hf", "Hf", "B", "B", "B", "B", "B", "B", "Hf", "Hf", "Hf"], "cartesian_positions_angstrom": [[1.538, 2.664, -14.29], [-1.538, 2.664, -14.29], [-4.614, 2.664, -14.29], [-3.076, 1.777, -14.277], [-0.0, 1.777, -14.277], [-1.538, 4.44, -14.277], [-0.0, 3.552, -12.564], [-3.076, 3.552, -12.564], [-1.538, 0.888, -12.564], [-1.538, 2.663, -10.388], [-0.0, 5.327, -10.388], [1.538, 2.663, -10.388], [-0.0, 3.551, -9.747], [-3.076, 3.551, -9.747], [3.075, 3.551, -9.747], [0.001, 3.552, -7.871], [3.076, 3.552, -7.871], [-3.075, 3.552, -7.871], [1.538, 4.44, -7.244], [-1.537, 4.44, -7.244], [0.001, 1.776, -7.244], [-0.001, 1.775, -5.353], [1.538, 4.44, -5.353], [-1.538, 4.439, -5.353], [1.538, 0.888, -4.717], [-1.538, 0.887, -4.717], [0.0, 3.551, -4.717], [1.538, 0.888, -2.832], [-1.538, 0.888, -2.832], [0.0, 3.552, -2.832], [-1.538, 2.664, -2.209], [0.0, 0.0, -2.209], [1.538, 2.664, -2.209], [-1.538, 2.664, -0.315], [0.0, 0.0, -0.315], [1.538, 2.664, -0.315], [1.538, 0.888, 0.315], [-1.538, 0.888, 0.315], [0.0, 3.552, 0.315], [1.538, 0.888, 2.203], [-1.538, 0.888, 2.203], [0.0, 3.552, 2.203], [0.0, 1.776, 2.826], [1.538, 4.44, 2.826], [-1.538, 4.44, 2.826], [0.001, 1.777, 4.717], [1.539, 4.44, 4.717], [-1.537, 4.44, 4.717], [1.538, 0.888, 5.351], [-1.536, 0.888, 5.351], [0.001, 3.552, 5.351], [-1.538, 0.887, 7.237], [-3.076, 3.55, 7.237], [0.0, 3.55, 7.237], [1.538, 2.662, 7.859], [-0.0, -0.001, 7.859], [-1.538, 2.663, 7.859], [1.538, 2.661, 9.752], [-1.537, 2.661, 9.752], [0.001, -0.003, 9.752], [-1.537, 0.885, 10.394], [0.001, 3.549, 10.394], [-3.075, 3.549, 10.394], [0.001, 1.773, 12.165], [-3.075, 1.773, 12.165], [3.077, 1.773, 12.165], [1.539, 0.886, 13.874], [0.001, 3.55, 13.874], [-1.537, 0.886, 13.874], [1.539, 2.661, 13.872], [0.001, -0.003, 13.872], [-1.537, 2.661, 13.873], [-3.075, 1.774, 15.624], [3.077, 1.774, 15.624], [0.001, 1.774, 15.624], [1.539, 2.662, 17.384], [-1.537, 2.662, 17.384], [0.001, -0.002, 17.384], [0.001, 3.55, 17.38], [1.539, 0.886, 17.38], [-1.537, 0.886, 17.38], [-3.075, 1.773, 19.139], [3.077, 1.773, 19.139], [0.001, 1.773, 19.139], [1.539, 2.662, 20.901], [-1.537, 2.662, 20.901], [0.001, -0.002, 20.901], [0.001, 3.549, 20.897], [1.539, 0.886, 20.897], [-1.537, 0.886, 20.897], [-3.075, 1.774, 22.657], [3.077, 1.774, 22.657], [0.001, 1.774, 22.657]]}}], "notes_on_the_results": {"notes": ["the search could add or remove atoms at the chemical potentials given, as if from a reservoir, and the interface energy includes what that gained; had the two crystals been their only source, with pure elements left over, the same cells would give 3.13 J/m², or less if those elements reacted in turn"]}, "run_times": ["structure search with the learned potential PET-MAD, 2 runs (93 to 210 atoms): 605 to 1,040 s each on 16 vCPUs (AMD EPYC).", "r²SCAN relaxation in our DFT code (93 atoms): 153 s on 16 vCPUs (AMD EPYC).", "r²SCAN single point in our DFT code (93 atoms): 158 s on 16 vCPUs (AMD EPYC)."]}